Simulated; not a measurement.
{"formula": "Hf0.5Ti0.5N", "space_group": "Fm-3m", "property": "random alloy", "of": {"alloy": "Hf1-xTixN", "x": 0.5}, "method": {"name": "r²SCAN on a special quasirandom cell of 60 atoms, at 0 K and without the entropy of mixing", "program": "The DFT code, and icet 4.0 for the arrangement", "known_error": "We have no test on such alloys, and in our tests on six alloys of two metals, the mixing energy missed the measured or fitted one by 17 meV per atom on average, and by 48 in Cu–Au."}, "notes": ["Neither end member was found to have moments, and the cell was calculated without spin.", "The distances are means over each shared site's 6 nearest atoms.", "The formation energy is relative to hcp Hf, ω-Ti (lower in r²SCAN than its usual form) and N₂ molecules."], "structure": {"cell": {"a": 4.399}, "sites": [[{"Hf": 0.5, "Ti": 0.5}, "4a", 0, 0, 0], ["N", "4b", 0.5, 0.5, 0.5]], "relaxed_in": "r²SCAN", "starting_structure": "one between the relaxed HfN and TiN, both begun in the structure of HfN, which is a measured one from the Crystallography Open Database"}, "values": {"mixing_energy_meV_per_atom": 20.7, "interaction_parameter_eV_per_shared_site": 0.165, "formation_energy_eV_per_atom": -1.89, "density_g_per_cm3": 9.92, "volume_Å3_per_atom": 10.64, "volume_above_vegards_law_percent": 1.4, "mean_nearest_neighbour_distances_Å": {"Hf–N": 2.21, "Ti–N": 2.19}}, "ground_state": {"method": "r²SCAN", "program": "dft", "energy_above_hull_meV_per_atom": 40}, "notes_on_the_results": {"notes": ["Among measured and predicted phases the hull is of HfN (P6_3/mmc) and TiN (Fm-3m), and lies 19 meV per atom below the end members in this structure, from which the mixing energy is taken.", "The mixing energy takes the end members on the cell's own k-points, and would be 20.0 meV per atom with them on their usual meshes. In our tests on small cells of metals, the k-points left errors of up to 4 meV per atom in the mixing energy.", "The structure is the supercell's average, in HfN's symmetry, and the atoms lie up to 0.11 Å from its sites. A learned potential took the relaxation's first steps, and DFT finished it.", "The HfN on the hull lies 39 meV per atom below a measured form, which is in space group Fm-3m (COD 1539063).", "Another structure of this formula, one from Alexandria in space group I4_1/amd, lies 1 meV per atom below the crystal, which counts as a tie, and has nearly the same volume."]}, "run_times": {"this_property": ["r²SCAN single point, 10 runs (2 atoms): from 1 s (14×14×14 k-mesh, light settings) to 36 s (5,400 k-points) on 4 vCPUs, summing to 91 s.", "r²SCAN single point (60 atoms, 180 k-points): 8.6 min on 16 vCPUs (AMD EPYC).", "r²SCAN relaxation, 4 runs (2 atoms): from 4 s (17×17×17 k-mesh, 4 steps) to 23 s (21×21×21 k-mesh, 2 steps) on 4 vCPUs, summing to 42 s.", "r²SCAN relaxation (60 atoms, 80 k-points, 7 steps): 18 min on 16 vCPUs (AMD EPYC).", "r²SCAN single point with band energies, 2 runs (2 atoms): 3 s (13×13×13 k-mesh, bands at 332 k-points) and 5 s (12×12×12 k-mesh, bands at 298 k-points) on 4 vCPUs.", "r²SCAN single point with density of states (2 atoms, 18×18×18 k-mesh): 4 s on 4 vCPUs (Intel Xeon).", "r²SCAN+SOC single point with density of states (2 atoms, 18×18×18 k-mesh): 47 s on 4 vCPUs (Intel Xeon).", "The learned potential PET-MAD, first guess at the structure, which DFT may not use (2 atoms): 11 s on 4 vCPUs (Intel Xeon).", "The learned potential PET-MAD, relaxations of the shaken end members, with the choice of their supercell (60 atoms): 26 s on 4 vCPUs (Intel Xeon).", "icet and the learned potential PET-MAD, search for a special quasirandom structure, and its relaxation to start DFT from (60 atoms): 23 s on 4 vCPUs (Intel Xeon).", "Together these used 7.3 vCPU-hours.", "Of these, the runs added for a random alloy's supercell used 7.3 vCPU-hours.", "Its runs, timed or not, include those on its pure end members."]}}